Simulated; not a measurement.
{"step": "TiF4* + H* → TiF3* + HF*", "face": "C49-TiSi₂(021)", "about": "Part of a network of reactions for the thermal atomic layer deposition of TiSi2 on itself. The slab was cut from the crystal at rev-vdW-DF2's lattice (a = 3.537, b = 13.585, c = 3.572 Å), and is 8.6 Å thick, with its lowest 56% of atoms held and Si outermost. In rev-vdW-DF2 it had the lowest surface energy, by only 0.1%, of 34 endings of 9 low-index faces that aren't polar, each in its smallest cell, at chemical potentials midway between those of the film's equilibria with its two neighbouring solids. In rev-vdW-DF2's tests of this slab with Cl, CO and an adatom, a finer k-mesh than the energies' moved an energy of adsorption by up to 0.010 eV (0.7%), a wider cell (where the site was the same) by 0.01 eV (0.8%), and more held layers by 0.04 eV (3.3%), where the percentages are of those energies' mean size. By rev-vdW-DF2's static energies this ending would take up more Si even at the film's Si-poor limit, so a lone fragment here binds to a face that would probably be partly covered. The solid TiSi2 of a cycle's reactions is the usual form, against which this one's static energy is -0.015 eV an atom in rev-vdW-DF2. The film is taken to be this form of the crystal, though it may grow in another, or be amorphous.", "method": "Plane-wave PAW DFT in our DFT code. rev-vdW-DF2 made the structures and vibrations, from starts that learned potentials proposed, and r²SCAN+rVV10, optB88-vdW and RPBE are single points on those structures. optB88-vdW is close kin to rev-vdW-DF2, so their agreement shows little, and RPBE has no dispersion, so it binds large fragments too weakly. A star marks what is adsorbed. Each fragment is alone in its cell on a clean face, where a film that grows is crowded and rough. Energies are electronic, with no zero-point energy unless they say so. The slab is Ti30Si60, with its lowest 50 atoms held, in a cell of 1.36 nm² by 27.5 Å, with a dipole correction. Its k-mesh is 2×2 shifted for structures and 3×3 for energies, which are extrapolated from a Gaussian smearing of 0.2 eV. Each energy had a search for lower electronic states. rev-vdW-DF2's also tested for a magnet, and the other methods have spin only where it found one. Wavenumbers are with the slab held still, so by the reduced mass the stretch of a bond to one of its atoms is too low, by up to about half where that atom is much the lighter. Reactants and products are each at their lowest found, and apart, from runs that aren't among those timed here. For a metal complex that any cycle doses, a whole silane, H2, O2, O3 and N2O, that is only among the forms in which it lands from the gas. Atoms count as bonded within 1.22 times the sum of their covalent radii plus 0.1 Å, and hollows of different stacking aren't told apart.", "search": "The learned potential PET-MAD began 36 scans and 80 guesses with the bonds half made, and refined the lowest. Another learned potential climbed from 32 copies of the lowest tops. DFT tried 3 of the lowest paths, and a lower one may exist. Moves between sites and conformers are taken to be faster than the step. One calculator jumped between all these structures, which is the likely cause of any warning on its trajectory's energy.", "known_errors": ["Against 15 barriers of small molecules on Ru, Rh, Ir and NiAl, derived from measurements (three are those of functionals that match molecular beams, one of them RPBE), the mean absolute error was 0.41 eV (46% of the mean size) in rev-vdW-DF2, 0.50 (55%) in r²SCAN+rVV10, 0.35 (39%) in optB88-vdW and 0.16 (18%) in RPBE. On average rev-vdW-DF2 put the 7 from the gas 0.56 eV (77%) too low, the 5 splittings on the surface 0.29 eV (31%) too low and the 3 recombinations 0.28 eV (22%) too high. In rev-vdW-DF2, 29 differences between them of over 0.2 eV (0.87 on average) were 58% off, and 86% had the right sign. So rev-vdW-DF2 missed our pass mark (0.2 eV and 25%, with differences under 50% off and 85% right in sign). RPBE met it. Trends between faces are barely tested. No measured case had a halogen, a precursor or a large ligand, or was on Mo or a silicide.", "In all 26 whole reactions that were checked against tabulated enthalpies (of metal halides, carbonyls and RuO₄), all four methods put the way from the gaseous precursor to the film too far uphill, by a mean 1.6 to 1.9 eV a molecule (47% to 57% of the mean size). Their spread doesn't show this error, and how it's shared among the steps is unknown.", "A random 162 steps were searched again on PET-MAD alone, about three times as hard and from another seed. In rev-vdW-DF2 its top was over 0.1 eV lower (about 14% of a typical barrier) in 24, and that much higher in 11. Only 10 of the lower ones were converged saddles that lead to the products, and those were at most 0.5 eV lower.", "As a test of the program alone, VASP made r²SCAN+rVV10 single points on the same structures for 1099 steps of smaller fragments without spin. Its barriers differed from our DFT code's by a mean 0.004 eV (0.6% of their mean size), and by at most 0.03."], "outcome": "On the lowest proposed path DFT couldn't converge this step's saddle, so the barrier is only an estimate, which may be too high or too low. The top is no stationary point: DFT relaxed it with its reacting coordinates held where PET-MAD's path was highest, and with springs on any other bond within the adsorbate that was about to part. ", "reaction_energy_eV": {"rev-vdW-DF2": 0.57, "r²SCAN+rVV10": 0.51, "optB88-vdW": 0.6, "RPBE": 1.11, "range": "0.60 eV, 86% of their mean size (0.09 eV without RPBE)", "signs": "agree"}, "in_rev-vdW-DF2": {"apart": {"TiF4*": "no bond to the slab", "H*": "H to 1 Si", "TiF3*": "Ti to 3 Si and 2 Ti; F to 1 Ti (×2)", "HF*": "no bond to the slab"}, "at_the_top": {"bonds_to_the_slab_Å": {"Ti1–Si(s)": [2.6, 2.91], "F2–Si(s)": [1.7], "H6–Si(s)": [1.64], "H6–Ti(s)": [1.96]}, "own_bonds_Å": {"Ti1–F3": 1.77, "Ti1–F4": 1.78, "Ti1–F5": 1.78}, "bader_charge_e": -0.98, "bader_charges_e": {"Ti1": 2.03, "F2": -0.82, "F3": -0.62, "F4": -0.6, "F5": -0.62, "H6": -0.34}, "work_function_eV": {"clean": 4.95, "with_it": 5.51}, "d_band_centre_of_the_bonded_atoms_when_clean_eV": 1.01, "largest_move_of_a_slab_atom_Å": 0.13, "wavenumbers_cm-1": "534i 15 27 51 63 85 98 110 154 180 194 248 361 651 692 721 760 1536", "structure_Å": "Ti1 0.00 0.00 2.07; F2 3.52 1.71 1.32; F3 -1.44 -0.95 2.47; F4 1.32 -0.71 3.03; F5 -0.07 1.69 2.62; H6 4.29 2.54 0.49; Si(s) -1.54 1.33 0.00; Si(s) 1.24 -1.00 0.03; Si(s) 3.35 1.50 -0.36; Ti(s) 5.06 3.50 -1.03"}}, "notes": ["TiF4* is taken as it lands from the gas, with no full bond from its Ti to the slab. A form with one may be much lower, and may be the one in which it lands on another face."], "doubts": ["Some of these results are doubtful; see the notes after them."], "notes_on_the_results": {"doubts": ["TiF3* moves an atom of the slab by 1.23 Å, so it doesn't simply lie on the face as that was cut."]}, "run_times": ["a search for a fragment's poses with the learned potential PET-MAD (95 atoms): 435 s on 16 vCPUs (AMD EPYC).", "a search for a step's saddles with the learned potential PET-MAD (96 atoms): 5,609 s on 16 vCPUs (Intel Xeon).", "rev-vdW-DF2 search for a saddle and its ends in our DFT code, with the learned potential PET-MAD choosing the steps (96 atoms): 7,395 s on 16 vCPUs (Intel Xeon).", "rev-vdW-DF2 relaxation of a slab in our DFT code (90 atoms): 52 s on 16 vCPUs (Intel Xeon).", "rev-vdW-DF2 single point on a slab in our DFT code, with a search for lower electronic states, 3 runs (90 to 96 atoms): 22 to 553 s each on 16 vCPUs (AMD EPYC, Intel Xeon).", "r²SCAN+rVV10 single point on a slab in our DFT code, with a search for lower electronic states, 2 runs (90 to 96 atoms): 124 to 353 s each on 16 vCPUs (AMD EPYC).", "optB88-vdW single point on a slab in our DFT code, with a search for lower electronic states, 2 runs (90 to 96 atoms): 58 to 68 s each on 16 vCPUs (Intel Xeon).", "RPBE single point on a slab in our DFT code, with a search for lower electronic states, 2 runs (90 to 96 atoms): 38 to 104 s each on 16 vCPUs (AMD EPYC).", "searches for saddles and their ends with a learned potential, and not DFT (96 atoms): 35 s on one shared H100.", "rev-vdW-DF2 force constants of an adsorbate by finite differences in our DFT code (96 atoms): 420 s on 16 vCPUs (AMD EPYC)."]}